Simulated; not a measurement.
{"material": "amorphous Sn₆₃Ga₃₂Zn₅ oxide", "family": "amorphous oxide semiconductors", "design": {"base": "Sn", "second": "Zn", "second_percent": 5, "third": "Ga", "third_percent": 32, "fourth": null, "fourth_percent": 0}, "nominal_atomic_percent": {"Ga": 11.47, "O": 64.16, "Sn": 22.58, "Zn": 1.79}, "method": "One cell of this glass, which learned potentials quenched from the melt and DFT then relaxed. One cell's values scatter about the glass's. Springs kept the hot anions from pairing. So fast a quench leaves more disorder than a real glass has, and the composition may really crystallise or unmix. VASP then calculated the cells in r²SCAN+rVV10 at one k-point, without spin. A cell counts as relaxed if no force is over 0.15 eV/Å. A learned potential proposes how the ions follow a strain or a field, and directions in which it slides are pinned. That can leave one cell's modulus a fifth too high. The moduli are Voigt's averages, an upper bound. Neighbours are counted within 1.32 times the cation's usual distance to its three nearest anions, and their means are over the cations. The mean bond length averages each kind of bond's median. The formation energy is from the elements' crystals and molecules, whose runs had their own cutoff and k-meshes, with no correction. The electrons' responses are plain r²SCAN's. ε∞ is from our DFT code, by perturbation theory on a 3×3×3 mesh, with the cells as VASP had relaxed them. The ions' part of κ is VASP's, with Born charges from a finite field at one k-point. The spectrum is VASP's, of independent electrons on a 3×3×3 mesh, with the empty bands raised by HSE06's shift. Tauc's line is fitted where α is 30,000 to 200,000 per cm, and no gap is given where it ends well below the cells' lowest transitions. The index is at 633 nm, from our DFT code's ε∞, with that spectrum's dispersion.", "check_against_measurements": {"summary": "Against measurements on dense films and bulk glasses of oxides and oxynitrides, this method's mean error, and its root-mean-square error in a change, were: density 1% low and 5% (45 cases); Young's modulus 18% low and 21% (29 cases); index 1% high and 3% (34 cases); dielectric constant κ 3% low and 37% (76 cases); Tauc gap 13% low and 23% (31 cases, and 1 with no value). Over amorphous materials of all sorts, they were 1% high and 2% for 50 bond lengths, and 1% high and 13% for 53 coordination numbers. No formation energy or thermal conductivity was compared. Those cases had ε∞ from VASP's finite field at one k-point, so the index and κ with our DFT code's ε∞ haven't been compared with measurements.", "properties": {"density": {"bar": "met", "least_change_taken_as_resolved": "12%"}, "Young's modulus": {"bar": "missed, with an error in a change of 21% (23% among films), against a bar of 11% and 64% for predicting no change", "least_change_taken_as_resolved": "26%"}, "refractive index": {"bar": "missed, with an error in a change of 4.1% among films, against a bar of 3.5% and 19% for predicting no change", "least_change_taken_as_resolved": "7%"}, "dielectric constant κ": {"bar": "missed, with an error in a change of 37% (45% among films), against a bar of 15% and 90% for predicting no change", "least_change_taken_as_resolved": "57%"}, "mean bond length": {"bar": "missed, with an error in a change of 2.7% among films, against a bar of 2% and 22% for predicting no change", "least_change_taken_as_resolved": "4%"}, "mean coordination number": {"bar": "missed, with an error in a change of 13% (15% among films), against a bar of 10% and 69% for predicting no change", "least_change_taken_as_resolved": "17%"}}}, "atoms_in_the_cell": {"Ga": 12, "O": 66, "Sn": 23, "Zn": 2}, "density_g_per_cm3": 6.293, "youngs_modulus_gpa": 127.009, "mean_coordination": 5.459, "mean_bond_length_angstrom": 2.01, "formation_energy_ev_per_atom": -1.819, "static_dielectric_constant": 14.216, "refractive_index": 2.092, "bulk_modulus_gpa": 117.013, "shear_modulus_gpa": 48.143, "electronic_dielectric_constant": 4.18, "hse06_gap_between_levels_at_gamma_ev": 2.237, "failures": [], "structure_from_the_learned_potential": {"cubic_cell_side_angstrom": 10.804, "positions_angstrom": {"Ga": [[0.901, 1.67, 3.976], [8.563, 6.401, 3.784], [3.235, 3.414, 3.544], [3.499, 5.985, 5.61], [9.18, 9.029, 4.488], [7.338, 5.675, 10.7], [2.145, 5.677, 0.36], [10.272, 10.373, 9.724], [3.481, 2.918, 9.615], [4.876, 5.212, 1.008], [0.98, 3.959, 8.445], [5.954, 4.328, 4.816]], "O": [[4.205, 4.271, 5.963], [3.286, 9.368, 1.945], [6.73, 10.4, 8.883], [6.79, 7.81, 8.608], [5.874, 8.955, 6.34], [3.422, 5.962, 1.632], [4.728, 0.808, 1.714], [10.346, 0.516, 7.997], [4.333, 3.44, 0.431], [3.664, 9.08, 8.409], [4.076, 1.111, 9.664], [3.778, 8.893, 4.772], [9.259, 3.345, 1.127], [5.676, 2.4, 5.179], [4.245, 6.502, 7.445], [2.128, 2.378, 2.419], [10.213, 6.021, 4.782], [1.128, 5.796, 7.917], [5.564, 5.898, 10.087], [9.373, 0.891, 10.703], [8.236, 7.215, 0.322], [1.066, 4.586, 1.464], [7.757, 7.654, 4.957], [0.483, 6.739, 10.659], [2.663, 2.156, 4.836], [9.056, 8.074, 2.917], [9.326, 6.658, 7.355], [4.946, 3.13, 8.302], [5.816, 7.812, 2.542], [7.903, 2.292, 8.202], [7.613, 4.778, 3.875], [5.937, 10.19, 3.83], [4.966, 3.709, 3.038], [1.687, 10.742, 3.379], [6.771, 2.095, 10.54], [6.647, 4.603, 1.242], [8.241, 4.668, 9.459], [7.676, 0.375, 6.379], [10.672, 3.108, 9.765], [2.995, 7.032, 10.009], [2.218, 4.26, 9.914], [9.635, 5.673, 2.34], [4.836, 0.748, 7.024], [1.056, 7.316, 2.565], [2.035, 7.09, 5.348], [9.334, 9.222, 6.337], [1.19, 9.663, 9.681], [0.819, 8.402, 7.421], [10.125, 9.443, 0.835], [5.143, 6.191, 4.732], [10.448, 1.441, 2.382], [7.381, 1.902, 2.611], [2.427, 4.925, 4.162], [6.852, 4.745, 6.575], [7.299, 10.119, 1.126], [10.767, 1.059, 5.483], [2.308, 10.768, 6.862], [8.419, 2.439, 4.963], [2.331, 2.716, 7.911], [10.778, 3.484, 3.809], [8.66, 10.651, 3.761], [0.352, 8.983, 4.815], [10.098, 3.62, 7.191], [1.67, 1.22, 0.151], [8.992, 9.171, 9.101], [5.415, 8.739, 10.754]], "Sn": [[0.274, 6.8, 6.365], [5.945, 1.389, 8.75], [5.831, 8.07, 4.488], [10.08, 7.46, 1.316], [2.051, 8.702, 3.674], [3.772, 2.388, 6.477], [8.557, 4.901, 7.468], [4.022, 9.753, 6.58], [9.252, 1.761, 6.702], [0.51, 2.744, 0.906], [5.373, 9.601, 1.849], [9.059, 0.074, 1.801], [7.388, 8.912, 10.297], [1.392, 7.709, 9.154], [0.419, 10.184, 6.523], [5.813, 2.577, 1.472], [7.64, 9.306, 7.38], [8.866, 3.337, 3.144], [8.671, 2.719, 10.066], [2.696, 0.512, 1.718], [6.976, 0.974, 4.551], [0.698, 5.363, 3.305], [4.769, 7.543, 9.132]], "Zn": [[5.278, 4.933, 7.691], [2.652, 10.782, 9.089]]}}, "structure_relaxed_by_dft": {"cubic_cell_side_angstrom": 10.785, "positions_angstrom": {"Ga": [[0.892, 1.67, 3.953], [8.533, 6.398, 3.778], [3.236, 3.403, 3.528], [3.481, 5.969, 5.612], [9.175, 9.019, 4.483], [7.33, 5.664, 10.679], [2.149, 5.674, 0.377], [10.266, 10.363, 9.722], [3.477, 2.915, 9.603], [4.877, 5.207, 1.05], [0.97, 3.958, 8.421], [5.937, 4.316, 4.809]], "O": [[4.194, 4.251, 5.957], [3.283, 9.332, 1.928], [6.717, 10.364, 8.859], [6.784, 7.768, 8.594], [5.864, 8.933, 6.34], [3.419, 5.972, 1.667], [4.718, 0.799, 1.71], [10.34, 0.525, 7.991], [4.32, 3.438, 0.445], [3.658, 9.059, 8.404], [4.08, 1.099, 9.661], [3.764, 8.882, 4.764], [9.242, 3.351, 1.117], [5.655, 2.382, 5.156], [4.222, 6.491, 7.436], [2.14, 2.371, 2.385], [10.179, 6.01, 4.788], [1.112, 5.801, 7.891], [5.547, 5.878, 10.08], [9.338, 0.896, 10.682], [8.224, 7.209, 0.321], [1.064, 4.585, 1.476], [7.739, 7.651, 4.964], [0.468, 6.727, 10.635], [2.656, 2.131, 4.815], [9.035, 8.068, 2.909], [9.297, 6.691, 7.349], [4.943, 3.119, 8.294], [5.831, 7.782, 2.538], [7.882, 2.267, 8.187], [7.59, 4.773, 3.872], [5.919, 10.165, 3.82], [4.971, 3.71, 3.027], [1.673, 10.716, 3.342], [6.756, 2.084, 10.519], [6.66, 4.579, 1.246], [8.217, 4.658, 9.422], [7.673, 0.354, 6.368], [10.643, 3.103, 9.735], [2.991, 7.013, 10.001], [2.198, 4.248, 9.908], [9.609, 5.659, 2.338], [4.838, 0.743, 7.008], [1.043, 7.307, 2.558], [2.018, 7.074, 5.315], [9.345, 9.193, 6.336], [1.2, 9.636, 9.687], [0.858, 8.411, 7.403], [10.108, 9.441, 0.849], [5.126, 6.18, 4.724], [10.433, 1.447, 2.366], [7.38, 1.883, 2.592], [2.419, 4.9, 4.171], [6.842, 4.733, 6.565], [7.281, 10.106, 1.121], [10.742, 1.064, 5.465], [2.319, 10.768, 6.853], [8.401, 2.438, 4.95], [2.323, 2.712, 7.891], [10.754, 3.479, 3.81], [8.638, 10.635, 3.757], [0.365, 8.974, 4.803], [10.08, 3.626, 7.168], [1.655, 1.203, 0.124], [8.99, 9.149, 9.087], [5.402, 8.719, 10.735]], "Sn": [[0.26, 6.836, 6.348], [5.943, 1.378, 8.732], [5.814, 8.054, 4.486], [10.061, 7.451, 1.313], [2.05, 8.687, 3.654], [3.755, 2.369, 6.461], [8.551, 4.922, 7.442], [4.02, 9.73, 6.579], [9.231, 1.76, 6.69], [0.52, 2.754, 0.885], [5.369, 9.57, 1.844], [9.028, 0.095, 1.799], [7.377, 8.9, 10.273], [1.393, 7.693, 9.141], [0.43, 10.189, 6.512], [5.806, 2.563, 1.466], [7.643, 9.257, 7.366], [8.844, 3.346, 3.129], [8.649, 2.719, 10.044], [2.693, 0.501, 1.688], [6.962, 0.965, 4.549], [0.696, 5.358, 3.316], [4.761, 7.523, 9.125]], "Zn": [[5.274, 4.922, 7.69], [2.64, 10.774, 9.074]]}}, "run_times": ["r²SCAN response to a field in our DFT code, 4 runs (98 to 103 atoms): 26 to 34 s each on one H100."]}